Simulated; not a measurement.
{"formula": "NbNiRu", "space_group": "Amm2", "property": "orbital make-up of the electronic states", "method": {"name": "r²SCAN, with Löwdin's projections of the states", "program": "our DFT code", "known_error": "In our tests on 61 crystals, our DFT code and VASP agreed within 0.05 eV on a centre and 1 point on a share nine times in ten, but another choice of orbitals often changes a share by 10 to 60% of itself, and typically moves a centre by 0.1 eV, or by 0.3 for an early metal's d and 0.7 for a metal's p."}, "notes": ["Our DFT code projects the states on free atoms' orbitals, made orthogonal by Löwdin's method, and our own script averages over energy, so counts and shares are approximate.", "A shell's centre is the mean energy of the middle 80% of its filled states, over all its element's atoms, and its marks are the means around their 10% and 90% points. Its count includes its share of the bonds, so a formally empty shell has one too.", "Energies are from the Fermi level, and states are counted down to −12 eV, or −17 for Nb 4d. A shell may have gaps between its marks, so its centre is a mean and needn't be a level. Weight in a distant band can pull a mark far out, and the centre too.", "Densities of states are of both spins, and are converged to about 5%, except beside narrow peaks and in dips. Those at the Fermi level are averaged over about 0.1 eV, so beside a steep edge they take in its tail.", "The rest of the states lies in shells that aren't named, such as most elements' outer s, or in no orbital, as between the atoms. Most metals' empty p shells aren't projected on, so their neighbours' counts and shares take in part of that weight."], "values": {"filled_shells": {"Nb 4d": {"electrons_per_atom": 4.2, "centre_eV": -3.17, "lower_mark_eV": -5.2, "upper_mark_eV": -1.0}, "Ni 3d": {"electrons_per_atom": 8.8, "centre_eV": -2.21, "lower_mark_eV": -3.9, "upper_mark_eV": -1.0}, "Ru 4d": {"electrons_per_atom": 7.3, "centre_eV": -2.9, "lower_mark_eV": -4.9, "upper_mark_eV": -0.8}}, "states_at_the_fermi_level_per_eV_per_atom": 0.6, "mean_states_per_eV_per_atom_in_ranges_from_the_fermi_level": {"−1.5 to 0 eV": 1.06, "−0.3 to 0 eV": 0.51, "0 to 0.3 eV": 0.69, "0 to 1.5 eV": 0.83}, "shares_at_the_fermi_level_percent": {"Ni 3d": 33, "Ru 4d": 29, "Nb 4d": 28, "the rest": 11}, "states_at_the_fermi_level_per_eV_per_atom_of_its_element": {"Nb 4d": 0.5, "Ni 3d": 0.59, "Ru 4d": 0.52}}, "structure": {"cell": {"a": 3.648, "b": 3.902, "c": 11.734}, "sites": [["Nb", "2a", 0, 0, 0], ["Nb", "2a", 0, 0, 0.3072], ["Ni", "2a", 0, 0, 0.6481], ["Ni", "2b", 0.5, 0, 0.4883], ["Ru", "2b", 0.5, 0, 0.1518], ["Ru", "2b", 0.5, 0, 0.8208]], "relaxed_in": "r²SCAN", "starting_structure": "a calculated one from the Alexandria database"}, "ground_state": {"method": "r²SCAN", "program": "our DFT code", "energy_above_hull_meV_per_atom": 51, "magnetic_order": "none"}, "notes_on_the_results": {"notes": ["Within 1.5 eV of the Fermi level the density of states, per eV and atom and averaged over about 0.1 eV, is highest (1.79) at −1.35 eV. Within 1.5 eV of the Fermi level it is lowest (0.46) at −0.20 eV."]}, "run_times": {"this_property": ["Our DFT code, r²SCAN single point with density of states (6 atoms, 10×10×10 k-mesh, 18×18×18 k-mesh for the density of states): 26 s on 16 vCPUs (AMD EPYC)."]}}